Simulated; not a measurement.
{"formula": "MoN", "space_group": "P6_3/mmc", "property": "optical response and colour of a metal", "method": {"name": "r²SCAN", "program": "dft", "known_error": "In our tests on 21 metals, its reflectance near 633 nm missed the measured one by 4 percentage points in the median, but by 19 to 28 in copper, TiN and AuAl₂, and in an earlier test by 38 in VN."}, "notes": ["The spectrum is that of independent particles, without local fields or spin–orbit coupling. The free electrons' damping isn't calculated, but taken as 0.1 eV. The transitions between bands are smeared by 0.1 eV, and their lifetimes, which would smooth peaks and dips, are left out.", "A reflectance is a flat surface's at normal incidence, and the colour is that of its mirror reflection in daylight. They and ε are means over polarisations. The film is free-standing and has that mean ε, and the sunlight is AM1.5G. The sphere is far smaller than the wavelength, and a value for a range is a mean over photon energy. The dip is the lowest clear local minimum from 390 to 750 nm, and its place is only rough.", "The lowest plasmon is taken as the first energy at which ε₁ rises through zero with an ε₂ under 2, or under 5 if that zero is sharp. The strongest peak of energy loss can lie far higher. Over 8 eV ε₁ often grazes zero, so the plasmon can be many eV wide, and another zero could have counted. Its energy hasn't been tested against measurement.", "The remaining notes are on the crystal's structure and ground state.", "A measured crystal that otherwise matches it is reported with a distortion to a lower symmetry, which the calculated one lacks."], "caution": "The crystal's structure or ground state is in some doubt; see the notes after the results.", "structure": {"cell": {"a": 2.847, "c": 5.673}, "sites": [["Mo", "2a", 0, 0, 0], ["N", "2c", "1/3", "2/3", 0.25]], "relaxed_in": "r²SCAN", "starting_structure": "a calculated one from the Materials Project"}, "values": {"unscreened_plasma_energy_of_free_electrons_eV": 8.22, "least_unscreened_plasma_energy_over_polarisations_eV": 6.64, "polarisation_of_plasmon_and_onset": "across c", "lowest_plasmon_eV": 13.07, "interband_onset_eV": null, "reflectance_percent": {"450 nm": 52, "550 nm": 50, "633 nm": 53, "650 nm": 55}, "permittivity_at_633_nm": {"ε1": -2.2, "ε2": 12}, "dip_in_reflectance": {"wavelength_nm": 540, "reflectance_percent": 50}, "interband_ε2": {"0.5 eV": 76, "0.75 eV": 34, "1 eV": 21, "1.25 eV": 14, "1.5 eV": 8.0, "2 eV": 13, "3 eV": 18, "5 eV": 8.4}, "plasmonic_quality_−ε1/ε2_at_633_nm": 0.18, "colour_CIELAB": {"L*": 76, "a*": 3, "b*": -2, "C*": 3}, "sunlight_absorbed_by_an_opaque_piece_percent": 30, "daylight_through_a_10_nm_film_percent": 29, "width_of_hyperbolic_range_eV": 0.0, "absorption_of_a_small_sphere_in_water_um2_per_um3": {"400 to 700 nm": 15, "700 to 1350 nm": 3.6}, "mean_interband_ε2_from_800_to_2500_nm": 27}, "ground_state": {"method": "r²SCAN", "program": "dft", "energy_above_hull_meV_per_atom": 60, "magnetic_order": "none"}, "notes_on_the_results": {"notes": ["The free electrons' plasma energy is 8.22 eV (8.9 across c and 6.6 along c). The plasmon is given for light polarised across c, where the crystal conducts best. That polarisation's ε₁ first rises through zero at 5.76 eV, but with an ε₂ of 5.3 that is too damped to count as a plasmon. The lowest zero that is sharp, or has little loss, is the plasmon at 13.07 eV.", "Up to 8 eV, the mean ε₂ of the transitions between bands has a local peak of 18 at 2.9 eV. For light polarised across c, the ε₂ of the transitions between bands is already over 1 at 0.3 eV, the lowest energy that is looked at, so no onset is given. A clear window, in which it stays under 1 just above the plasmon, is looked for only where the plasmon lies under 5 eV.", "At 633 nm, by axis, ε is −5.5 + 11i across c and 4.4 + 16i along c. Depending on the polarisation, it reflects 57% across c and 46% along c, a contrast of 11 points.", "The absorption of a small sphere of it in water has no strong, clear peak between 0.5 and 5 eV, but rises to 64 μm² per μm³ by 5 eV. The sphere's plasmon needs ε₁ near −3.5 and a small ε₂.", "From 1.81 eV to 4.63 eV, ε₁ is negative for one polarisation and positive for another, and that is the widest of several such stretches. But to count as hyperbolic it has to be larger in size than ε₂ in both, and no such range is 0.05 eV wide. Within that stretch it comes nearest at 3.86 eV, where ε is −4.5 + 11i across c and 5.3 + 12i along c.", "The remaining notes are on the crystal's structure and ground state.", "Another structure of this formula, a measured one (COD 1532798) in space group P6_3mc, lies 27 meV per atom below the crystal."]}, "run_times": {"this_property": ["r²SCAN single point with independent-particle optics (4 atoms, 1,800 k-points, 25 empty bands): 2.1 min on 4 vCPUs (Intel Xeon)."]}}